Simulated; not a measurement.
{"formula": "Co0.233Rh0.767Al", "space_group": "Pm-3m", "property": "random alloy", "of": {"alloy": "Co1-xRhxAl", "x": 0.767}, "method": {"name": "r²SCAN on a special quasirandom cell of 60 atoms, at 0 K and without the entropy of mixing", "program": "The DFT code, and icet 4.0 for the arrangement", "known_error": "We have no test on such alloys, and in our tests on eight alloys of two metals, the mixing energy missed the measured or fitted one by 17 meV per atom on average, and by 48 in Cu–Au."}, "notes": ["The cell's spins were started in the antiferromagnetic order that was found for CoAl. No other start was tried, so a lower state may exist, and a real alloy's spins may be disordered. The mixing energy is taken from each end member's own lowest state, which for RhAl has no moments.", "In our tests on metals, r²SCAN made strong magnets' moments 14% too large on average, and gave moments to many that have no magnetic order, which can also shift a mixing energy.", "The distances are means over each shared site's 8 nearest atoms.", "The formation energy is relative to ferromagnetic fcc Co (lower in r²SCAN than its usual form), fcc Rh and fcc Al.", "r²SCAN puts the magnetic metals Cr, Fe and Co too low in energy beside many of their compounds, so one that has been made can seem unstable, most of all where that element is among its competing phases. In our tests, the formation energies of CoSb, Co₂P, Zr₂Co, HfCo₂, FeGe, FeSi and Cr₃Si lay about 0.1 to 0.2 eV per atom above measured ones, but those of Pt's alloys with Cr or Fe (CrPt₃, FePt, FePt₃ and Fe₃Pt) lay about as far below."], "values": {"mixing_energy_meV_per_atom": 9.5, "interaction_parameter_eV_per_shared_site": 0.106, "formation_energy_eV_per_atom": -1.01, "net_spin_moment_μB_per_atom": null, "mean_sizes_of_spin_moments_in_atomic_spheres_μB": {"Co": 0.98}, "density_g_per_cm3": 7.72, "volume_Å3_per_atom": 12.86, "volume_above_vegards_law_percent": 0.8, "mean_nearest_neighbour_distances_Å": {"Co–Al": 2.52, "Rh–Al": 2.57}}, "structure": {"cell": {"a": 2.952}, "sites": [[{"Co": 0.233, "Rh": 0.767}, "1a", 0, 0, 0], ["Al", "1b", 0.5, 0.5, 0.5]], "relaxed_in": "r²SCAN", "starting_structure": "one between the relaxed CoAl and RhAl, both begun in the structure of CoAl, which is a calculated one from the Materials Project"}, "ground_state": {"method": "r²SCAN", "program": "dft", "energy_above_hull_meV_per_atom": 9}, "notes_on_the_results": {"notes": ["The mixing energy takes the end members on the cell's own k-points, and would be 9.4 meV per atom with them on their usual meshes. In our tests on small cells of metals, the k-points left errors of up to 4 meV per atom in the mixing energy.", "Of its spins, 1 of the 7 on Co ended reversed.", "The cell's net moment of 0.06 μB per atom doesn't count as a value, since it depends on how this one arrangement shares the atoms between the two directions of spin.", "The structure is the supercell's average, in CoAl's symmetry, and the atoms lie up to 0.10 Å from its sites. A learned potential took the relaxation's first steps, and DFT finished it."]}, "run_times": {"this_property": ["r²SCAN single point, 8 runs: from 2 s (2 atoms, 500 k-points, spin-polarised) to 9 s (4 atoms, 1,728 k-points, spin-polarised, light settings) on 4 vCPUs, summing to 44 s.", "r²SCAN single point (4 atoms, 2,100 k-points, spin-polarised): 17 s on 16 vCPUs (AMD EPYC).", "r²SCAN relaxation, 5 runs (spin-polarised): from 8 s (2 atoms, 4,000 k-points, 6 steps) to 39 s (4 atoms, 5,488 k-points, 5 steps) on 4 vCPUs, summing to 82 s.", "r²SCAN single point with band energies (4 atoms, 5,488 k-points, bands at 405 k-points, spin-polarised): 30 s on 4 vCPUs (Intel Xeon Platinum 8259CL).", "The learned potential PET-MAD, first guess at the structure, which DFT may not use (2 atoms): 10 s on 4 vCPUs (AMD EPYC).", "r²SCAN single point, 5 runs (2 atoms): from 4 s (2,916 k-points, light settings) to 30 s (4,200 k-points) on 4 vCPUs, summing to 49 s.", "r²SCAN single point (60 atoms, 140 k-points, spin-polarised): 5.5 min on 16 vCPUs (AMD EPYC).", "r²SCAN relaxation, 2 runs (2 atoms): 7 s (3,456 k-points, 5 steps) and 8 s (8,788 k-points, 3 steps) on 4 vCPUs.", "r²SCAN relaxation (60 atoms, 60 k-points, spin-polarised, 5 steps): 11 min on 16 vCPUs (AMD EPYC).", "r²SCAN single point with band energies (2 atoms, 13×13×13 k-mesh, bands at 288 k-points): 6 s on 4 vCPUs (AMD EPYC).", "The learned potential PET-OMat, relaxations of the shaken end members, with the choice of their supercell (60 atoms): 25 s on 4 vCPUs (AMD EPYC).", "icet and the learned potential PET-OMat, search for a special quasirandom structure, and its relaxation to start DFT from (60 atoms): 22 s on 4 vCPUs (AMD EPYC).", "Together these used 4.7 vCPU-hours.", "Its runs, timed or not, include those on its pure end members."]}}